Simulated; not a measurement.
{"series": "Exchange of hydroxide, oxide or water for H₃PO₄, to give M(VI) with 1 × phosphate, at a net charge of −1", "what_changes": "the element M", "about": "These values are gathered from the members' own records, and the series may have further members that aren't given here. A pair of members is compared in the methods that have both. The methods disagree on it if two put it in opposite orders, each by more than any stated margin, and it's otherwise too close to tell if one is within that margin. Signs are counted likewise. A percentage is null where the mean size is within the margin. Agreement between methods doesn't show that they're right.", "quantities": [{"quantity": "log₁₀ K of exchange, with 12 outer waters", "methods_and_checks": ["Single points in def2-TZVPD and SMD water, with any CCSD(T) in a local approximation (DLPNO) and near its basis limit, on B3LYP-D4's structures and vibrations of the lowest forms that a learned potential proposed, at 25 °C. Any CCSD(T) has ωB97M-V's outer waters. All methods share their arrangements, which scatter by about 6 kJ/mol a solute, so small differences between members may be chance. We found too few measured constants of this sort to check it. As a rough guide, this is the check of our binding constants. Against 553 binding constants that were measured, or follow from measured constants, ωB97M-V's values with 12 outer waters were 2.5 powers of ten off on average (50% of their mean size), with a mean error of +1.8.", {"for": ["Mo", "W"], "about": "The local approximation can err more for a metal's oxo ions than for other species. On seven such reactions it was within 0.04 eV of canonical CCSD(T) for four, and off by 1.0, 2.2 and 2.3 powers of ten for the rest, the last being for HMnO₄'s pKa with no outer waters, which it puts at −2.0 against the canonical −4.3 (about 50% off)."}], "members": [{"member": "Mo", "note": "[MoO₃(OH)]⁻ + H₃PO₄ + H₂O ⇌ [MoO₂(HPO₄)(OH)(H₂O)₂]⁻.", "ωB97M-V": 1.5, "PBE0-D3(BJ)": -2.9, "r²SCAN-D4": -1.0, "CCSD(T)": 1.4}, {"member": "Te", "note": "[TeO(OH)₅]⁻ + H₃PO₄ ⇌ [Te(HPO₄)(OH)₅]⁻ + H₂O.", "ωB97M-V": 1.1, "PBE0-D3(BJ)": -0.3, "r²SCAN-D4": -2.1, "CCSD(T)": 1.1}, {"member": "W", "note": "[WO₃(OH)]⁻ + H₃PO₄ + H₂O ⇌ [WO₂(HPO₄)(OH)(H₂O)₂]⁻.", "ωB97M-V": 6.6, "PBE0-D3(BJ)": 2.6, "r²SCAN-D4": 4.7, "CCSD(T)": 5.5}], "agreement": {"margin": 0.5, "all methods": {"on_each_member's_sign": {"agree": 1, "disagree": 2}, "on_each_pair's_order": {"agree": 2, "disagree": 1}}, "PBE0-D3(BJ) against ωB97M-V": {"on_each_member's_sign": {"agree": 1, "disagree": 1, "too_close_to_tell": 1}, "on_each_pair's_order": {"agree": 2, "disagree": 0, "too_close_to_tell": 1}, "mean_difference": -3.27, "mean_absolute_difference_as_percent_of_the_mean_size": 106.5, "mean_absolute_difference_in_changes_between_members_as_percent_of_their_mean_size": 54.5}, "r²SCAN-D4 against ωB97M-V": {"on_each_member's_sign": {"agree": 1, "disagree": 2}, "on_each_pair's_order": {"agree": 2, "disagree": 0, "too_close_to_tell": 1}, "mean_difference": -2.53, "mean_absolute_difference_as_percent_of_the_mean_size": 82.6, "mean_absolute_difference_in_changes_between_members_as_percent_of_their_mean_size": 23.6}, "CCSD(T) against ωB97M-V": {"on_each_member's_sign": {"agree": 3, "disagree": 0}, "on_each_pair's_order": {"agree": 2, "disagree": 0, "too_close_to_tell": 1}, "mean_difference": -0.4, "mean_absolute_difference_as_percent_of_the_mean_size": 13.0, "mean_absolute_difference_in_changes_between_members_as_percent_of_their_mean_size": 20.0}}}, {"quantity": "log₁₀ K of exchange, with no outer waters", "methods_and_checks": ["Single points in def2-TZVPD and SMD water, with any CCSD(T) in a local approximation (DLPNO) and near its basis limit, on B3LYP-D4's structures and vibrations of the lowest forms that a learned potential proposed, at 25 °C. Each species' form was chosen by ωB97M-V, allowing for outer waters, and so needn't be its lowest without them, or in another method. We found too few measured constants of this sort to check it. As a rough guide, this is the check of our binding constants. Against 553 binding constants that were measured, or follow from measured constants, ωB97M-V's values with no outer waters were 9.3 powers of ten off on average (185% of their mean size), with a mean error of +9.3.", {"for": ["Mo", "W"], "about": "The local approximation can err more for a metal's oxo ions than for other species. On seven such reactions it was within 0.04 eV of canonical CCSD(T) for four, and off by 1.0, 2.2 and 2.3 powers of ten for the rest, the last being for HMnO₄'s pKa with no outer waters, which it puts at −2.0 against the canonical −4.3 (about 50% off)."}], "members": [{"member": "Mo", "note": "[MoO₃(OH)]⁻ + H₃PO₄ + H₂O ⇌ [MoO₂(HPO₄)(OH)(H₂O)₂]⁻.", "ωB97M-V": 0.7, "PBE0-D3(BJ)": -0.1, "r²SCAN-D4": 2.0, "LC-ωPBE-D3(BJ)": 0.8, "CCSD(T)": 0.6}, {"member": "Te", "note": "[TeO(OH)₅]⁻ + H₃PO₄ ⇌ [Te(HPO₄)(OH)₅]⁻ + H₂O.", "ωB97M-V": 8.3, "PBE0-D3(BJ)": 8.9, "r²SCAN-D4": 8.6, "LC-ωPBE-D3(BJ)": 9.1, "CCSD(T)": 8.3}, {"member": "W", "note": "[WO₃(OH)]⁻ + H₃PO₄ + H₂O ⇌ [WO₂(HPO₄)(OH)(H₂O)₂]⁻.", "ωB97M-V": 4.0, "PBE0-D3(BJ)": 3.2, "r²SCAN-D4": 5.2, "LC-ωPBE-D3(BJ)": 4.2, "CCSD(T)": 2.9}], "agreement": {"margin": 0.5, "all methods": {"on_each_member's_sign": {"agree": 2, "disagree": 0, "too_close_to_tell": 1}, "on_each_pair's_order": {"agree": 3, "disagree": 0}}, "PBE0-D3(BJ) against ωB97M-V": {"on_each_member's_sign": {"agree": 2, "disagree": 0, "too_close_to_tell": 1}, "on_each_pair's_order": {"agree": 3, "disagree": 0}, "mean_difference": -0.333, "mean_absolute_difference_as_percent_of_the_mean_size": 16.9, "mean_absolute_difference_in_changes_between_members_as_percent_of_their_mean_size": 18.4}, "r²SCAN-D4 against ωB97M-V": {"on_each_member's_sign": {"agree": 3, "disagree": 0}, "on_each_pair's_order": {"agree": 3, "disagree": 0}, "mean_difference": 0.933, "mean_absolute_difference_as_percent_of_the_mean_size": 21.5, "mean_absolute_difference_in_changes_between_members_as_percent_of_their_mean_size": 13.2}, "LC-ωPBE-D3(BJ) against ωB97M-V": {"on_each_member's_sign": {"agree": 3, "disagree": 0}, "on_each_pair's_order": {"agree": 3, "disagree": 0}, "mean_difference": 0.367, "mean_absolute_difference_as_percent_of_the_mean_size": 8.5, "mean_absolute_difference_in_changes_between_members_as_percent_of_their_mean_size": 9.2}, "CCSD(T) against ωB97M-V": {"on_each_member's_sign": {"agree": 3, "disagree": 0}, "on_each_pair's_order": {"agree": 3, "disagree": 0}, "mean_difference": -0.4, "mean_absolute_difference_as_percent_of_the_mean_size": 9.2, "mean_absolute_difference_in_changes_between_members_as_percent_of_their_mean_size": 14.5}}}, {"quantity": "the product's shortest bond from the centre to that ligand, in Å", "methods_and_checks": ["B3LYP-D4 in C-PCM water, with no outer waters. Each species' form was chosen by ωB97M-V, allowing for outer waters, and so needn't be its lowest without them, or in another method."], "members": [{"member": "Mo", "note": "In [MoO₂(HPO₄)(OH)(H₂O)₂]⁻.", "B3LYP-D4": 1.965}, {"member": "Te", "note": "In [Te(HPO₄)(OH)₅]⁻.", "B3LYP-D4": 1.997}, {"member": "W", "note": "In [WO₂(HPO₄)(OH)(H₂O)₂]⁻.", "B3LYP-D4": 1.971}]}]}